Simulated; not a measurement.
{"material": "TaRu on c-BN(001)", "family": "contacts to nitride semiconductors", "design": {"semiconductor": "c-BN", "face": "(001)", "contact": "TaRu"}, "name": "TaRu on c-BN(001)", "semiconductor": "c-BN", "semiconductor_face": "(001)", "contact": "TaRu", "contact_structure": "relaxed from COD 1523017", "contact_space_group": "P4/mmm", "spin": "none, so any magnetic order is left out", "terminating_element": null, "segregated_element": null, "method": "Periodic cells of alternating semiconductor and contact, each with two interfaces and its own orientation of the contact, which takes the strain. The learned potential PET-MAD chose each cell's endings and arrangement. Our DFT code then relaxed all but the semiconductor's middle in r²SCAN (PAW, 480 eV). A barrier joins r²SCAN's Fermi level to the bulk's HSE06 band edges through the electrostatic potential in that middle, with spin–orbit coupling in the valence edge. It and the interface energy are means of the cell's two interfaces. The interface energy is against the bulk semiconductor and the strained contact, whose strain energy is the learned potential's, at the chemical potentials given, which are in the middle of any range that is left free, and against the pure element for any added atoms. That with no reservoir has each cell at the potentials that favour it least, of those that the two crystals allow. A relaxation has settled once its forces are under 0.12 eV/Å and the next step promises under 0.03 eV, or once they are under 0.35 eV/Å and two steps have gained under 0.03 eV.", "check_against_measurements": {"summary": "This method failed its comparison with measurements on such contacts. Against published electron barriers of 13 contacts on GaN and AlN, it was 1.16 eV off (root mean square), though studies of n-type and p-type layers differ by more than that among themselves. Within one study, the difference between two contacts was 1.00 eV off, which is worse than the 0.42 eV of predicting none. AlGaN₂, BN, most compounds and interface energies are unchecked. That comparison came before the search was made to favour stoichiometric faces, and a rerun of most of its cases was still worse than predicting none. The calculated gaps of GaN and AlN are 3.15 and 5.61 eV, against a measured 3.43 (Liu et al., MRS Proceedings) and 6.02 (Physical Review B 82, 075208, 2010). So these values are this method's, and aren't known to be a real contact's.", "properties": {}}, "notes": ["every interface is clean and at 0 K; the search lets the outer 3 to 4 Å of each crystal mix, which for a reactive metal can take up most or all of the contact, as that may be only 11 Å thick", "the search is short and can miss the lowest arrangement, and the barriers have no image lowering or band bending", "the k-mesh is shifted to leave out the zone's centre, so states at a band's very edge aren't sampled; a negative barrier means that the Fermi level lies in the band, and its size is rough", "VASP supplied the band edges' small steps from the k-mesh to the true extrema, and the spin–orbit shift", "in choosing the cells, any more or less N than a stoichiometric face has was priced at whichever end of the semiconductor's range of chemical potentials favours it least"], "caution": "Some of these results are doubtful; see the notes after them.", "electron_barrier_eV": 3.13, "hole_barrier_eV": 2.65, "hse06_band_gap_eV": 5.78, "interface_energy_J_per_m2": 3.47, "interface_energy_with_no_reservoir_J_per_m2": 3.69, "values_are": "means over the cells", "cells_without_a_result": 0, "barrier_standard_error_eV": 0.16, "barrier_standard_error_is": "from the 0.27 eV by which such a contact's cells usually scatter", "chemical_potentials_against_the_elements_eV": {"B": -1.32, "N": -1.32, "Ta": -0.35, "Ru": -0.35}, "cells": [{"contact_face": "(100)", "contact_strains_percent": [6.1, -4.6], "area_angstrom2": 52.2, "formula": "B73N73Ru21Ta25", "electron_barrier_eV": 3.27, "hole_barrier_eV": 2.52, "interface_energy_J_per_m2": 3.38, "rough_electron_barriers_at_the_semiconductors_upper_and_lower_faces_from_the_field_in_its_middle_eV": [3.42, 3.11], "k_mesh": [4, 4, 1], "largest_force_eV_per_angstrom": 0.201, "relaxation_settled": false, "thickest_mixed_layer_angstrom": 0.0, "contact_atoms": 46, "contact_atoms_over_3.6_angstrom_from_the_semiconductors": 27, "structure_from_the_learned_potential": {"lattice_angstrom": [[5.11, 5.11, 0.0], [-5.11, 5.11, 0.0], [0.697, 4.099, 31.699]], "species": ["Ta", "Ta", "Ta", "Ta", "Ta", "Ru", "Ru", "Ru", "Ru", "Ru", "Ta", "Ta", "Ta", "Ta", "Ta", "B", "N", "N", "N", "N", "N", "B", "B", "B", "B", "B", "B", "B", "B", "N", "N", "N", "N", "N", "N", "N", "N", "B", "B", "B", "B", "B", "B", "B", "B", "N", "N", "N", "N", "N", "N", "N", "N", "B", "B", "B", "B", "B", "B", "B", "B", "N", "N", "N", "N", "N", "N", "N", "N", "B", "B", "B", "B", "B", "B", "B", "B", "N", "N", "N", "N", "N", "N", "N", "N", "B", "B", "B", "B", "B", "B", "B", "B", "N", "N", "N", "N", "N", "N", "N", "N", "B", "B", "B", "B", "B", "B", "B", "B", "N", "N", "N", "N", "N", "N", "N", "N", "B", "B", "B", "B", "B", "B", "B", "B", "N", "N", "N", "N", "N", "N", "N", "N", "B", "B", "B", "B", "B", "B", "B", "B", "N", "N", "N", "N", "N", "N", "N", "N", "B", "B", "B", "B", "B", "B", "B", "B", "N", "N", "N", "N", "Ru", "Ta", "Ta", "Ta", "Ta", "Ta", "Ru", "Ru", "Ru", "Ru", "Ru", "Ta", "Ta", "Ta", "Ta", "Ta", "Ru", "Ru", "Ru", "Ru", "Ru", "Ta", "Ta", "Ta", "Ta", "Ta", "Ru", "Ru", "Ru", "Ru", "Ru"], "cartesian_positions_angstrom": [[-3.721, 4.756, -12.717], [2.571, 2.718, -12.636], [3.52, 5.923, -12.681], [-0.525, 3.961, -12.673], [0.365, 6.749, -12.644], [-0.497, 9.044, -11.237], [0.328, 1.842, -11.266], [-2.69, 2.743, -11.248], [-2.037, 5.695, -11.113], [1.781, 4.755, -11.131], [-0.711, 3.777, -9.712], [0.406, 6.868, -9.711], [2.57, 2.682, -9.594], [3.73, 5.798, -9.315], [-3.75, 4.748, -9.215], [1.732, 5.02, -8.875], [0.305, 5.138, -8.457], [-1.25, 2.504, -8.128], [-1.243, 7.604, -8.095], [1.262, 7.875, -8.1], [1.316, 2.472, -8.082], [-2.549, 2.594, -7.287], [0.018, 2.52, -7.273], [4.912, 5.143, -7.233], [0.002, 7.728, -7.244], [2.858, 5.119, -7.236], [-2.538, 7.614, -7.201], [-2.776, 5.083, -7.153], [0.047, 5.129, -7.053], [2.562, 6.392, -6.358], [2.588, 3.838, -6.347], [0.006, 3.843, -6.325], [-2.539, 3.849, -6.31], [-0.001, 6.395, -6.301], [-2.558, 6.346, -6.308], [-0.01, 1.293, -6.307], [-0.036, 8.968, -6.304], [1.31, 3.852, -5.412], [-3.846, 3.851, -5.413], [-1.278, 1.296, -5.414], [1.311, 6.386, -5.409], [1.256, 1.269, -5.403], [-1.284, 3.835, -5.392], [-1.287, 6.367, -5.381], [3.83, 3.836, -5.392], [1.277, 7.671, -4.52], [1.29, 2.567, -4.517], [1.291, 5.116, -4.508], [-1.28, 2.56, -4.502], [-1.284, 7.657, -4.504], [3.822, 5.124, -4.509], [-3.835, 5.114, -4.505], [-1.274, 5.098, -4.502], [5.106, 5.113, -3.608], [0.007, 2.559, -3.6], [-2.56, 2.562, -3.596], [-2.554, 5.108, -3.601], [2.56, 2.552, -3.594], [2.56, 5.111, -3.599], [0.002, 5.108, -3.606], [-0.001, 7.66, -3.603], [0.0, 1.278, -2.71], [0.0, 3.832, -2.71], [-2.555, 3.832, -2.71], [-2.555, 6.387, -2.71], [2.555, 3.832, -2.71], [2.555, 6.387, -2.71], [0.0, 6.387, -2.71], [0.0, 8.942, -2.71], [-3.832, 3.832, -1.807], [1.278, 1.278, -1.807], [3.832, 6.387, -1.807], [-1.278, 3.832, -1.807], [-1.278, 6.387, -1.807], [3.832, 3.832, -1.807], [1.278, 3.832, -1.807], [1.278, 6.387, -1.807], [-3.832, 5.11, -0.903], [1.278, 2.555, -0.903], [-1.278, 2.555, -0.903], [-1.278, 5.11, -0.903], [-1.278, 7.665, -0.903], [3.832, 5.11, -0.903], [1.278, 5.11, -0.903], [1.278, 7.665, -0.903], [-2.555, 2.555, 0.0], [-2.555, 5.11, 0.0], [5.11, 5.11, 0.0], [0.0, 2.555, 0.0], [0.0, 5.11, 0.0], [0.0, 7.665, 0.0], [2.555, 2.555, 0.0], [2.555, 5.11, 0.0], [-2.555, 3.832, 0.903], [-2.555, 6.387, 0.903], [0.0, 1.278, 0.903], [0.0, 3.832, 0.903], [0.0, 6.387, 0.903], [0.0, 8.942, 0.903], [2.555, 3.832, 0.903], [2.555, 6.387, 0.903], [3.832, 6.387, 1.807], [-1.278, 3.832, 1.807], [-3.832, 3.832, 1.807], [1.278, 1.278, 1.807], [1.278, 3.832, 1.807], [1.278, 6.387, 1.807], [-1.278, 6.387, 1.807], [3.832, 3.832, 1.807], [-1.278, 2.555, 2.71], [-1.278, 5.11, 2.71], [-3.832, 5.11, 2.71], [1.278, 2.555, 2.71], [1.278, 5.11, 2.71], [1.278, 7.665, 2.71], [-1.278, 7.665, 2.71], [3.832, 5.11, 2.71], [5.112, 5.109, 3.604], [0.005, 2.551, 3.61], [2.558, 7.667, 3.605], [-2.558, 5.111, 3.612], [2.554, 2.554, 3.608], [2.558, 5.11, 3.611], [-0.002, 5.115, 3.61], [-0.003, 7.65, 3.611], [2.569, 6.392, 4.508], [-0.008, 8.938, 4.506], [-2.558, 6.389, 4.515], [0.002, 3.834, 4.518], [2.55, 3.829, 4.516], [-2.555, 3.829, 4.515], [-0.004, 6.378, 4.526], [0.003, 1.272, 4.52], [1.267, 8.935, 5.388], [1.3, 6.371, 5.396], [3.829, 3.832, 5.409], [-1.274, 3.824, 5.402], [1.276, 3.832, 5.417], [1.289, 1.288, 5.42], [3.836, 6.382, 5.425], [-1.299, 6.392, 5.427], [1.289, 7.625, 6.282], [-3.83, 5.129, 6.311], [1.31, 5.124, 6.321], [-1.263, 2.561, 6.328], [1.286, 2.551, 6.336], [3.838, 5.095, 6.334], [-1.305, 7.674, 6.337], [-1.298, 5.104, 6.333], [-2.578, 4.875, 7.122], [-2.555, 2.662, 7.138], [2.533, 2.858, 7.204], [-0.006, 7.645, 7.201], [2.583, 4.897, 7.243], [0.048, 5.126, 7.249], [5.095, 5.105, 7.268], [0.022, 2.578, 7.303], [0.13, 8.914, 8.053], [0.219, 3.88, 8.12], [-0.082, 6.369, 8.144], [-0.113, 1.275, 8.152], [-2.93, 3.779, 8.854], [2.126, 3.78, 9.306], [3.17, 6.532, 9.364], [-0.801, 4.744, 9.655], [-0.006, 7.684, 9.67], [-3.908, 6.096, 9.727], [4.19, 4.902, 11.355], [-1.936, 6.985, 11.344], [0.148, 2.79, 11.349], [1.184, 5.78, 11.378], [-3.018, 3.77, 11.516], [3.165, 6.885, 12.788], [-0.939, 4.826, 12.776], [2.162, 3.819, 12.796], [0.108, 7.897, 12.853], [-3.955, 5.819, 12.858], [0.099, 2.766, 14.378], [1.131, 5.861, 14.386], [-1.944, 6.875, 14.39], [-2.949, 3.798, 14.491], [4.19, 4.833, 14.403], [-0.897, 4.852, 15.887], [0.124, 7.954, 16.006], [2.128, 3.778, 15.882], [-3.991, 5.795, 16.068], [3.187, 6.859, 15.932], [0.133, 2.802, 17.419], [1.108, 5.878, 17.417], [-1.915, 6.874, 17.436], [-2.768, 3.736, 17.509], [4.005, 4.838, 17.467]]}, "structure_relaxed_in_r2scan": {"lattice_angstrom": [[5.11, 5.11, 0.0], [-5.11, 5.11, 0.0], [0.76, 4.09, 31.709]], "species": ["Ta", "Ta", "Ta", "Ta", "Ta", "Ru", "Ru", "Ru", "Ru", "Ru", "Ta", "Ta", "Ta", "Ta", "Ta", "B", "N", "N", "N", "N", "N", "B", "B", "B", "B", "B", "B", "B", "B", "N", "N", "N", "N", "N", "N", "N", "N", "B", "B", "B", "B", "B", "B", "B", "B", "N", "N", "N", "N", "N", "N", "N", "N", "B", "B", "B", "B", "B", "B", "B", "B", "N", "N", "N", "N", "N", "N", "N", "N", "B", "B", "B", "B", "B", "B", "B", "B", "N", "N", "N", "N", "N", "N", "N", "N", "B", "B", "B", "B", "B", "B", "B", "B", "N", "N", "N", "N", "N", "N", "N", "N", "B", "B", "B", "B", "B", "B", "B", "B", "N", "N", "N", "N", "N", "N", "N", "N", "B", "B", "B", "B", "B", "B", "B", "B", "N", "N", "N", "N", "N", "N", "N", "N", "B", "B", "B", "B", "B", "B", "B", "B", "N", "N", "N", "N", "N", "N", "N", "N", "B", "B", "B", "B", "B", "B", "B", "B", "N", "N", "N", "N", "Ru", "Ta", "Ta", "Ta", "Ta", "Ta", "Ru", "Ru", "Ru", "Ru", "Ru", "Ta", "Ta", "Ta", "Ta", "Ta", "Ru", "Ru", "Ru", "Ru", "Ru", "Ta", "Ta", "Ta", "Ta", "Ta", "Ru", "Ru", "Ru", "Ru", "Ru"], "cartesian_positions_angstrom": [[-3.69, 4.745, -12.677], [2.478, 2.747, -12.67], [3.571, 5.89, -12.667], [-0.506, 3.913, -12.802], [0.402, 6.686, -12.787], [-0.484, 8.876, -11.229], [0.363, 1.74, -11.251], [-2.647, 2.77, -11.291], [-1.837, 5.794, -11.21], [1.769, 4.787, -11.187], [-0.775, 3.772, -9.712], [0.528, 6.863, -9.71], [2.57, 2.682, -9.55], [3.761, 5.751, -9.307], [-3.668, 4.747, -9.28], [1.714, 4.985, -8.875], [0.271, 5.124, -8.484], [-1.247, 2.484, -8.135], [-1.255, 7.64, -8.103], [1.258, 7.853, -8.111], [1.317, 2.466, -8.086], [-2.552, 2.58, -7.295], [0.018, 2.506, -7.267], [5.022, 5.122, -7.233], [-0.001, 7.733, -7.249], [2.796, 5.113, -7.238], [-2.53, 7.616, -7.193], [-2.763, 5.071, -7.186], [0.03, 5.125, -7.087], [2.554, 6.384, -6.357], [2.581, 3.838, -6.339], [0.007, 3.842, -6.332], [-2.553, 3.834, -6.32], [-0.002, 6.391, -6.315], [-2.558, 6.343, -6.314], [0.0, 1.273, -6.308], [-0.025, 8.961, -6.302], [1.301, 3.84, -5.423], [-3.846, 3.831, -5.414], [-1.274, 1.288, -5.42], [1.298, 6.381, -5.424], [1.262, 1.266, -5.408], [-1.289, 3.839, -5.414], [-1.288, 6.373, -5.404], [3.835, 3.834, -5.403], [1.276, 7.658, -4.521], [1.282, 2.558, -4.522], [1.282, 5.109, -4.518], [-1.282, 2.563, -4.519], [-1.281, 7.657, -4.511], [3.827, 5.115, -4.509], [-3.835, 5.105, -4.506], [-1.272, 5.107, -4.508], [5.107, 5.111, -3.609], [-0.001, 2.558, -3.615], [-2.557, 2.556, -3.613], [-2.556, 5.108, -3.608], [2.555, 2.555, -3.61], [2.557, 5.112, -3.61], [0.003, 5.109, -3.609], [-0.001, 7.661, -3.612], [0.0, 1.278, -2.71], [0.0, 3.832, -2.71], [-2.555, 3.832, -2.71], [-2.555, 6.387, -2.71], [2.555, 3.832, -2.71], [2.555, 6.387, -2.71], [0.0, 6.387, -2.71], [0.0, 8.942, -2.71], [-3.832, 3.832, -1.807], [1.278, 1.278, -1.807], [3.832, 6.387, -1.807], [-1.278, 3.832, -1.807], [-1.278, 6.387, -1.807], [3.832, 3.832, -1.807], [1.278, 3.832, -1.807], [1.278, 6.387, -1.807], [-3.832, 5.11, -0.903], [1.278, 2.555, -0.903], [-1.278, 2.555, -0.903], [-1.278, 5.11, -0.903], [-1.278, 7.665, -0.903], [3.832, 5.11, -0.903], [1.278, 5.11, -0.903], [1.278, 7.665, -0.903], [-2.555, 2.555, 0.0], [-2.555, 5.11, 0.0], [5.11, 5.11, 0.0], [0.0, 2.555, 0.0], [0.0, 5.11, 0.0], [0.0, 7.665, 0.0], [2.555, 2.555, 0.0], [2.555, 5.11, 0.0], [-2.555, 3.832, 0.903], [-2.555, 6.387, 0.903], [0.0, 1.278, 0.903], [0.0, 3.832, 0.903], [0.0, 6.387, 0.903], [0.0, 8.942, 0.903], [2.555, 3.832, 0.903], [2.555, 6.387, 0.903], [3.832, 6.387, 1.807], [-1.278, 3.832, 1.807], [-3.832, 3.832, 1.807], [1.278, 1.278, 1.807], [1.278, 3.832, 1.807], [1.278, 6.387, 1.807], [-1.278, 6.387, 1.807], [3.832, 3.832, 1.807], [-1.278, 2.555, 2.71], [-1.278, 5.11, 2.71], [-3.832, 5.11, 2.71], [1.278, 2.555, 2.71], [1.278, 5.11, 2.71], [1.278, 7.665, 2.71], [-1.278, 7.665, 2.71], [3.832, 5.11, 2.71], [5.111, 5.113, 3.615], [0.002, 2.553, 3.615], [2.557, 7.664, 3.61], [-2.556, 5.107, 3.612], [2.555, 2.555, 3.612], [2.557, 5.112, 3.611], [-0.003, 5.112, 3.613], [-0.003, 7.663, 3.614], [2.565, 6.389, 4.505], [-0.003, 8.941, 4.517], [-2.556, 6.384, 4.511], [0.005, 3.836, 4.517], [2.553, 3.834, 4.513], [-2.555, 3.829, 4.513], [-0.007, 6.387, 4.514], [0.007, 1.278, 4.52], [1.271, 8.929, 5.41], [1.286, 6.386, 5.399], [3.825, 3.839, 5.418], [-1.27, 3.822, 5.411], [1.28, 3.842, 5.421], [1.291, 1.281, 5.423], [3.843, 6.39, 5.423], [-1.297, 6.385, 5.423], [1.272, 7.634, 6.3], [-3.825, 5.115, 6.322], [1.305, 5.144, 6.313], [-1.268, 2.561, 6.322], [1.29, 2.553, 6.329], [3.826, 5.108, 6.323], [-1.316, 7.662, 6.334], [-1.276, 5.105, 6.327], [-2.552, 4.911, 7.125], [-2.55, 2.527, 7.171], [2.524, 2.766, 7.212], [-0.033, 7.646, 7.208], [2.574, 5.093, 7.237], [0.064, 5.126, 7.244], [5.077, 5.102, 7.266], [0.026, 2.57, 7.282], [0.006, 8.909, 8.066], [0.219, 3.868, 8.11], [-0.075, 6.374, 8.159], [-0.088, 1.279, 8.144], [-2.88, 3.832, 8.856], [2.18, 3.748, 9.302], [3.208, 6.564, 9.38], [-0.776, 4.764, 9.605], [0.097, 7.724, 9.655], [-3.857, 6.108, 9.683], [4.242, 4.788, 11.307], [-1.891, 6.903, 11.335], [0.197, 2.798, 11.332], [1.256, 5.801, 11.321], [-2.933, 3.806, 11.515], [3.249, 6.855, 12.735], [-0.831, 4.815, 12.778], [2.217, 3.799, 12.746], [0.192, 7.92, 12.91], [-3.917, 5.784, 12.918], [0.224, 2.756, 14.361], [1.164, 5.826, 14.363], [-1.854, 6.876, 14.361], [-2.657, 3.734, 14.459], [4.094, 4.857, 14.359], [-0.801, 4.868, 15.914], [0.252, 8.034, 15.985], [2.195, 3.721, 15.906], [-3.949, 5.664, 15.953], [3.255, 6.844, 15.909], [0.25, 2.73, 17.418], [1.154, 5.844, 17.411], [-1.862, 6.848, 17.4], [-2.598, 3.722, 17.476], [4.008, 4.854, 17.446]]}}, {"contact_face": "(001)", "contact_strains_percent": [6.1, 6.1], "area_angstrom2": 52.2, "formula": "B80N81Ru20Ta20", "electron_barrier_eV": 3.3, "hole_barrier_eV": 2.48, "interface_energy_J_per_m2": 3.57, "rough_electron_barriers_at_the_semiconductors_upper_and_lower_faces_from_the_field_in_its_middle_eV": [2.94, 3.67], "k_mesh": [4, 4, 1], "largest_force_eV_per_angstrom": 0.282, "relaxation_settled": true, "thickest_mixed_layer_angstrom": 0.0, "contact_atoms": 40, "contact_atoms_over_3.6_angstrom_from_the_semiconductors": 21, "structure_from_the_learned_potential": {"lattice_angstrom": [[5.11, 5.11, 0.0], [-5.11, 5.11, 0.0], [-0.849, 4.207, 31.048]], "species": ["Ru", "Ru", "Ru", "Ru", "Ru", "Ta", "Ta", "Ta", "Ta", "Ta", "Ru", "Ru", "Ru", "N", "N", "N", "N", "B", "B", "B", "B", "B", "B", "B", "B", "N", "N", "N", "N", "N", "N", "N", "N", "B", "B", "B", "B", "B", "B", "B", "B", "N", "N", "N", "N", "N", "N", "N", "N", "B", "B", "B", "B", "B", "B", "B", "B", "N", "N", "N", "N", "N", "N", "N", "N", "B", "B", "B", "B", "B", "B", "B", "B", "N", "N", "N", "N", "N", "N", "N", "N", "B", "B", "B", "B", "B", "B", "B", "B", "N", "N", "N", "N", "N", "N", "N", "N", "B", "B", "B", "B", "B", "B", "B", "B", "N", "N", "N", "N", "N", "N", "N", "N", "B", "B", "B", "B", "B", "B", "B", "B", "N", "N", "N", "N", "N", "N", "N", "N", "B", "B", "B", "B", "B", "B", "B", "B", "N", "N", "N", "N", "N", "N", "N", "N", "B", "B", "B", "B", "B", "B", "B", "B", "N", "N", "N", "N", "N", "N", "N", "N", "B", "B", "B", "B", "B", "B", "B", "B", "N", "N", "N", "N", "N", "Ru", "Ru", "Ta", "Ta", "Ta", "Ta", "Ta", "Ru", "Ru", "Ru", "Ru", "Ru", "Ta", "Ta", "Ta", "Ta", "Ta", "Ru", "Ru", "Ru", "Ru", "Ru", "Ta", "Ta", "Ta", "Ta", "Ta"], "cartesian_positions_angstrom": [[-1.857, 4.618, -11.714], [-0.986, 7.596, -11.663], [1.227, 3.883, -11.639], [2.01, 6.972, -11.602], [-0.191, 1.461, -10.936], [0.632, 9.345, -10.445], [0.027, 5.659, -9.867], [2.892, 5.237, -9.779], [-2.728, 6.182, -9.568], [-1.355, 3.112, -9.308], [1.136, 3.107, -8.988], [-1.239, 8.06, -8.932], [1.397, 7.571, -8.762], [-3.811, 4.856, -8.196], [-1.284, 4.991, -8.172], [1.288, 5.135, -8.097], [3.824, 4.96, -8.014], [0.019, 10.176, -7.288], [-2.557, 5.036, -7.271], [2.493, 2.593, -7.233], [-0.024, 5.125, -7.23], [-0.2, 2.588, -7.22], [2.566, 5.108, -7.177], [-0.042, 7.694, -7.159], [-2.307, 2.552, -7.136], [-2.579, 6.391, -6.382], [0.001, 1.273, -6.364], [-0.029, 6.403, -6.326], [2.59, 6.384, -6.289], [-0.021, 3.849, -6.293], [2.53, 3.825, -6.283], [0.008, 8.935, -6.281], [-2.523, 3.826, -6.277], [1.268, 1.286, -5.446], [1.277, 6.401, -5.408], [-1.3, 6.392, -5.418], [-1.254, 1.26, -5.391], [3.832, 3.829, -5.389], [1.262, 3.824, -5.397], [1.285, 8.938, -5.404], [-1.27, 3.847, -5.374], [-3.828, 5.117, -4.532], [1.276, 2.548, -4.515], [1.273, 5.114, -4.517], [-1.283, 7.661, -4.513], [-1.283, 5.119, -4.507], [3.838, 5.103, -4.498], [-1.262, 2.552, -4.504], [1.274, 7.668, -4.508], [5.123, 5.113, -3.611], [0.008, 2.548, -3.605], [-2.551, 2.551, -3.607], [-2.559, 5.119, -3.611], [2.553, 2.55, -3.609], [2.551, 5.112, -3.605], [-0.001, 5.122, -3.605], [-0.004, 7.658, -3.602], [0.0, 1.278, -2.71], [0.0, 3.832, -2.71], [-2.555, 3.832, -2.71], [-2.555, 6.387, -2.71], [2.555, 3.832, -2.71], [2.555, 6.387, -2.71], [0.0, 6.387, -2.71], [0.0, 8.942, -2.71], [-3.832, 3.832, -1.807], [1.278, 1.278, -1.807], [3.832, 6.387, -1.807], [-1.278, 3.832, -1.807], [-1.278, 6.387, -1.807], [3.832, 3.832, -1.807], [1.278, 3.832, -1.807], [1.278, 6.387, -1.807], [-3.832, 5.11, -0.903], [1.278, 2.555, -0.903], [-1.278, 2.555, -0.903], [-1.278, 5.11, -0.903], [-1.278, 7.665, -0.903], [3.832, 5.11, -0.903], [1.278, 5.11, -0.903], [1.278, 7.665, -0.903], [-2.555, 2.555, 0.0], [-2.555, 5.11, 0.0], [5.11, 5.11, 0.0], [0.0, 2.555, 0.0], [0.0, 5.11, 0.0], [0.0, 7.665, 0.0], [2.555, 2.555, 0.0], [2.555, 5.11, 0.0], [-2.555, 3.832, 0.903], [-2.555, 6.387, 0.903], [0.0, 1.278, 0.903], [0.0, 3.832, 0.903], [0.0, 6.387, 0.903], [0.0, 8.942, 0.903], [2.555, 3.832, 0.903], [2.555, 6.387, 0.903], [3.832, 6.387, 1.807], [-1.278, 3.832, 1.807], [-3.832, 3.832, 1.807], [1.278, 1.278, 1.807], [1.278, 3.832, 1.807], [1.278, 6.387, 1.807], [-1.278, 6.387, 1.807], [3.832, 3.832, 1.807], [-1.278, 2.555, 2.71], [-1.278, 5.11, 2.71], [-3.832, 5.11, 2.71], [1.278, 2.555, 2.71], [1.278, 5.11, 2.71], [1.278, 7.665, 2.71], [-1.278, 7.665, 2.71], [3.832, 5.11, 2.71], [5.109, 5.111, 3.61], [-0.001, 2.56, 3.61], [2.552, 7.675, 3.602], [-2.555, 5.115, 3.605], [2.558, 2.558, 3.606], [2.555, 5.106, 3.604], [0.004, 5.108, 3.61], [0.005, 7.664, 3.608], [-2.56, 6.391, 4.504], [-0.001, 8.942, 4.511], [2.549, 3.83, 4.506], [0.001, 3.832, 4.52], [-2.562, 3.84, 4.51], [2.553, 6.391, 4.505], [0.003, 1.281, 4.514], [0.003, 6.385, 4.518], [-1.286, 8.936, 5.391], [-1.284, 3.837, 5.396], [1.275, 8.949, 5.402], [-1.285, 6.391, 5.393], [1.286, 6.389, 5.406], [3.831, 6.383, 5.397], [1.284, 3.829, 5.405], [-3.828, 6.39, 5.407], [1.29, 7.679, 6.299], [-1.278, 5.116, 6.304], [-1.288, 7.666, 6.306], [-1.278, 2.557, 6.308], [3.827, 5.094, 6.31], [1.288, 5.099, 6.314], [1.276, 2.553, 6.327], [-3.841, 5.113, 6.324], [0.008, 7.661, 7.168], [0.006, 5.112, 7.176], [-0.011, 2.561, 7.192], [-0.018, 10.204, 7.196], [-2.552, 2.573, 7.192], [2.565, 5.1, 7.202], [-2.552, 5.132, 7.208], [-2.554, 7.657, 7.22], [-0.004, 6.398, 8.052], [0.004, 3.82, 8.08], [2.545, 6.394, 8.097], [0.0, 8.942, 8.102], [-0.062, 1.264, 8.127], [-2.569, 6.394, 8.143], [-2.528, 3.853, 8.151], [2.595, 3.823, 8.174], [3.772, 6.378, 8.92], [-1.223, 4.085, 8.932], [1.248, 6.387, 8.973], [-1.216, 8.674, 8.99], [-1.241, 6.406, 9.015], [-3.83, 3.849, 9.05], [1.206, 1.266, 9.051], [1.285, 3.812, 9.078], [1.166, 5.118, 9.81], [1.217, 7.649, 9.898], [1.145, 2.528, 9.908], [-3.95, 5.112, 9.976], [3.674, 6.345, 10.324], [-0.773, 5.06, 10.71], [-0.672, 7.776, 10.819], [-2.78, 6.558, 11.269], [1.775, 6.13, 11.478], [-0.35, 2.742, 11.442], [4.595, 5.012, 11.562], [-3.064, 3.774, 11.548], [2.546, 3.717, 13.19], [0.397, 7.852, 13.459], [-0.701, 4.788, 13.432], [-3.874, 5.841, 13.472], [3.374, 6.824, 13.511], [4.395, 4.754, 14.824], [-1.705, 6.832, 14.741], [-2.733, 3.787, 14.86], [1.324, 5.784, 14.797], [0.333, 2.809, 14.754], [-3.733, 5.797, 16.433], [0.345, 7.835, 16.426], [-0.69, 4.831, 16.434], [3.304, 6.829, 16.427], [2.374, 3.766, 16.294], [4.416, 4.81, 17.982], [-1.731, 6.842, 17.984], [-2.618, 3.814, 18.216], [1.188, 5.759, 18.209], [0.274, 2.78, 17.836]]}, "structure_relaxed_in_r2scan": {"lattice_angstrom": [[5.11, 5.11, 0.0], [-5.11, 5.11, 0.0], [-0.883, 4.264, 31.048]], "species": ["Ru", "Ru", "Ru", "Ru", "Ru", "Ta", "Ta", "Ta", "Ta", "Ta", "Ru", "Ru", "Ru", "N", "N", "N", "N", "B", "B", "B", "B", "B", "B", "B", "B", "N", "N", "N", "N", "N", "N", "N", "N", "B", "B", "B", "B", "B", "B", "B", "B", "N", "N", "N", "N", "N", "N", "N", "N", "B", "B", "B", "B", "B", "B", "B", "B", "N", "N", "N", "N", "N", "N", "N", "N", "B", "B", "B", "B", "B", "B", "B", "B", "N", "N", "N", "N", "N", "N", "N", "N", "B", "B", "B", "B", "B", "B", "B", "B", "N", "N", "N", "N", "N", "N", "N", "N", "B", "B", "B", "B", "B", "B", "B", "B", "N", "N", "N", "N", "N", "N", "N", "N", "B", "B", "B", "B", "B", "B", "B", "B", "N", "N", "N", "N", "N", "N", "N", "N", "B", "B", "B", "B", "B", "B", "B", "B", "N", "N", "N", "N", "N", "N", "N", "N", "B", "B", "B", "B", "B", "B", "B", "B", "N", "N", "N", "N", "N", "N", "N", "N", "B", "B", "B", "B", "B", "B", "B", "B", "N", "N", "N", "N", "N", "Ru", "Ru", "Ta", "Ta", "Ta", "Ta", "Ta", "Ru", "Ru", "Ru", "Ru", "Ru", "Ta", "Ta", "Ta", "Ta", "Ta", "Ru", "Ru", "Ru", "Ru", "Ru", "Ta", "Ta", "Ta", "Ta", "Ta"], "cartesian_positions_angstrom": [[-1.936, 4.636, -11.683], [-0.986, 7.615, -11.659], [1.229, 3.823, -11.651], [2.042, 6.958, -11.59], [-0.164, 1.414, -10.904], [0.675, 9.283, -10.429], [-0.007, 5.638, -9.858], [2.928, 5.246, -9.801], [-2.763, 6.193, -9.574], [-1.359, 3.079, -9.312], [1.142, 3.156, -9.056], [-1.249, 8.071, -8.966], [1.388, 7.565, -8.76], [-3.809, 4.884, -8.19], [-1.271, 5.002, -8.18], [1.288, 5.172, -8.12], [3.821, 4.979, -8.033], [0.013, 10.174, -7.29], [-2.554, 5.017, -7.275], [2.514, 2.575, -7.223], [-0.016, 5.121, -7.23], [-0.154, 2.605, -7.236], [2.574, 5.102, -7.188], [-0.047, 7.685, -7.18], [-2.326, 2.556, -7.149], [-2.571, 6.38, -6.374], [-0.004, 1.28, -6.379], [-0.014, 6.395, -6.328], [2.588, 6.385, -6.304], [-0.011, 3.853, -6.305], [2.527, 3.815, -6.301], [0.01, 8.934, -6.298], [-2.525, 3.824, -6.281], [1.26, 1.28, -5.461], [1.288, 6.395, -5.418], [-1.29, 6.394, -5.43], [-1.259, 1.257, -5.413], [3.833, 3.83, -5.409], [1.262, 3.826, -5.412], [1.286, 8.933, -5.413], [-1.268, 3.848, -5.387], [-3.828, 5.115, -4.528], [1.273, 2.547, -4.522], [1.274, 5.11, -4.516], [-1.288, 7.664, -4.517], [-1.282, 5.126, -4.509], [3.841, 5.1, -4.504], [-1.264, 2.548, -4.509], [1.279, 7.661, -4.51], [5.119, 5.11, -3.616], [0.003, 2.55, -3.614], [-2.549, 2.551, -3.614], [-2.558, 5.116, -3.616], [2.549, 2.552, -3.617], [2.554, 5.112, -3.614], [-0.0, 5.117, -3.613], [-0.002, 7.662, -3.615], [0.0, 1.278, -2.71], [0.0, 3.832, -2.71], [-2.555, 3.832, -2.71], [-2.555, 6.387, -2.71], [2.555, 3.832, -2.71], [2.555, 6.387, -2.71], [0.0, 6.387, -2.71], [0.0, 8.942, -2.71], [-3.832, 3.832, -1.807], [1.278, 1.278, -1.807], [3.832, 6.387, -1.807], [-1.278, 3.832, -1.807], [-1.278, 6.387, -1.807], [3.832, 3.832, -1.807], [1.278, 3.832, -1.807], [1.278, 6.387, -1.807], [-3.832, 5.11, -0.903], [1.278, 2.555, -0.903], [-1.278, 2.555, -0.903], [-1.278, 5.11, -0.903], [-1.278, 7.665, -0.903], [3.832, 5.11, -0.903], [1.278, 5.11, -0.903], [1.278, 7.665, -0.903], [-2.555, 2.555, 0.0], [-2.555, 5.11, 0.0], [5.11, 5.11, 0.0], [0.0, 2.555, 0.0], [0.0, 5.11, 0.0], [0.0, 7.665, 0.0], [2.555, 2.555, 0.0], [2.555, 5.11, 0.0], [-2.555, 3.832, 0.903], [-2.555, 6.387, 0.903], [0.0, 1.278, 0.903], [0.0, 3.832, 0.903], [0.0, 6.387, 0.903], [0.0, 8.942, 0.903], [2.555, 3.832, 0.903], [2.555, 6.387, 0.903], [3.832, 6.387, 1.807], [-1.278, 3.832, 1.807], [-3.832, 3.832, 1.807], [1.278, 1.278, 1.807], [1.278, 3.832, 1.807], [1.278, 6.387, 1.807], [-1.278, 6.387, 1.807], [3.832, 3.832, 1.807], [-1.278, 2.555, 2.71], [-1.278, 5.11, 2.71], [-3.832, 5.11, 2.71], [1.278, 2.555, 2.71], [1.278, 5.11, 2.71], [1.278, 7.665, 2.71], [-1.278, 7.665, 2.71], [3.832, 5.11, 2.71], [5.11, 5.107, 3.611], [0.0, 2.559, 3.611], [2.555, 7.664, 3.608], [-2.556, 5.116, 3.608], [2.554, 2.561, 3.608], [2.555, 5.106, 3.608], [0.001, 5.107, 3.61], [0.001, 7.661, 3.61], [-2.559, 6.394, 4.512], [0.008, 8.939, 4.514], [2.556, 3.832, 4.518], [-0.004, 3.833, 4.521], [-2.558, 3.837, 4.506], [2.559, 6.384, 4.512], [0.001, 1.278, 4.515], [0.005, 6.383, 4.518], [-1.275, 8.935, 5.41], [-1.287, 3.838, 5.411], [1.284, 8.951, 5.416], [-1.281, 6.389, 5.411], [1.29, 6.391, 5.414], [3.833, 6.382, 5.412], [1.279, 3.829, 5.415], [-3.833, 6.388, 5.42], [1.29, 7.679, 6.315], [-1.28, 5.114, 6.313], [-1.284, 7.664, 6.314], [-1.279, 2.557, 6.31], [3.825, 5.097, 6.318], [1.291, 5.102, 6.316], [1.274, 2.554, 6.329], [-3.836, 5.115, 6.334], [0.006, 7.663, 7.193], [0.01, 5.118, 7.198], [-0.014, 2.562, 7.213], [-0.018, 10.203, 7.218], [-2.543, 2.578, 7.215], [2.566, 5.088, 7.228], [-2.557, 5.132, 7.234], [-2.56, 7.653, 7.24], [0.0, 6.407, 8.07], [-0.0, 3.826, 8.1], [2.55, 6.394, 8.101], [0.005, 8.937, 8.121], [-0.047, 1.264, 8.135], [-2.573, 6.39, 8.152], [-2.531, 3.854, 8.166], [2.594, 3.81, 8.183], [3.786, 6.388, 8.928], [-1.228, 4.086, 8.961], [1.251, 6.376, 8.993], [-1.223, 8.682, 9.01], [-1.247, 6.392, 9.016], [-3.84, 3.844, 9.08], [1.205, 1.273, 9.082], [1.283, 3.82, 9.096], [1.203, 5.122, 9.828], [1.235, 7.653, 9.926], [1.166, 2.529, 9.946], [-3.95, 5.112, 10.011], [3.68, 6.41, 10.328], [-0.766, 5.056, 10.735], [-0.658, 7.824, 10.852], [-2.721, 6.598, 11.304], [1.792, 6.127, 11.478], [-0.329, 2.736, 11.472], [4.619, 5.038, 11.553], [-3.053, 3.784, 11.601], [2.465, 3.808, 13.272], [0.301, 7.874, 13.457], [-0.784, 4.882, 13.439], [-3.933, 5.875, 13.487], [3.345, 6.829, 13.548], [4.352, 4.779, 14.883], [-1.789, 6.906, 14.758], [-2.787, 3.802, 14.813], [1.261, 5.84, 14.82], [0.27, 2.866, 14.716], [-3.788, 5.894, 16.436], [0.288, 7.855, 16.43], [-0.77, 4.862, 16.434], [3.25, 6.855, 16.451], [2.307, 3.822, 16.351], [4.374, 4.825, 18.035], [-1.768, 6.89, 18.02], [-2.714, 3.864, 18.143], [1.147, 5.811, 18.187], [0.235, 2.793, 17.815]]}}, {"contact_face": "(110)", "contact_strains_percent": [5.1, -0.6], "area_angstrom2": 45.7, "formula": "B63N64Ru21Ta21", "electron_barrier_eV": 2.82, "hole_barrier_eV": 2.96, "interface_energy_J_per_m2": 3.47, "k_mesh": [6, 4, 1], "largest_force_eV_per_angstrom": 0.234, "relaxation_settled": true, "thickest_mixed_layer_angstrom": 0.0, "contact_atoms": 42, "contact_atoms_over_3.6_angstrom_from_the_semiconductors": 27, "structure_from_the_learned_potential": {"lattice_angstrom": [[2.555, 5.11, 0.0], [-7.665, 2.555, 0.0], [4.178, 1.235, 31.692]], "species": ["Ta", "Ru", "Ta", "Ru", "Ta", "Ru", "Ta", "Ta", "Ru", "Ta", "Ru", "Ru", "N", "N", "N", "N", "B", "B", "B", "B", "B", "B", "B", "N", "N", "N", "N", "N", "N", "N", "B", "B", "B", "B", "B", "B", "B", "N", "N", "N", "N", "N", "N", "N", "B", "B", "B", "B", "B", "B", "B", "N", "N", "N", "N", "N", "N", "N", "B", "B", "B", "B", "B", "B", "B", "N", "N", "N", "N", "N", "N", "N", "B", "B", "B", "B", "B", "B", "B", "N", "N", "N", "N", "N", "N", "N", "B", "B", "B", "B", "B", "B", "B", "N", "N", "N", "N", "N", "N", "N", "B", "B", "B", "B", "B", "B", "B", "N", "N", "N", "N", "N", "N", "N", "B", "B", "B", "B", "B", "B", "B", "N", "N", "N", "N", "N", "N", "N", "B", "B", "B", "B", "B", "B", "B", "N", "N", "N", "N", "Ru", "Ta", "Ta", "Ta", "Ru", "Ru", "Ru", "Ru", "Ta", "Ta", "Ru", "Ta", "Ta", "Ta", "Ta", "Ru", "Ru", "Ru", "Ta", "Ta", "Ta", "Ru", "Ru", "Ru", "Ta", "Ta", "Ta", "Ru", "Ru", "Ru"], "cartesian_positions_angstrom": [[-3.532, 2.969, -11.753], [-1.443, 1.131, -11.591], [-0.151, 3.738, -11.471], [-2.114, 5.482, -11.501], [-4.556, 6.632, -11.472], [-6.115, 4.23, -11.521], [-3.164, 1.172, -9.468], [-4.306, 4.164, -9.511], [-1.546, 3.426, -9.386], [0.145, 1.465, -9.343], [1.337, 4.308, -9.273], [-3.495, 7.038, -9.116], [-4.006, 2.577, -8.119], [-6.306, 5.144, -8.058], [-1.328, 5.017, -8.037], [-3.798, 5.299, -7.959], [-5.04, 7.609, -7.293], [-2.674, 2.582, -7.262], [-0.102, 5.052, -7.221], [0.145, 2.58, -7.179], [-2.556, 5.127, -7.174], [-5.079, 5.157, -7.164], [-5.062, 2.543, -7.098], [-0.005, 1.264, -6.385], [-2.546, 1.275, -6.385], [-0.002, 3.815, -6.316], [-2.58, 3.817, -6.312], [-5.106, 6.421, -6.288], [-5.118, 3.831, -6.283], [-2.544, 6.394, -6.247], [-1.282, 1.273, -5.455], [-1.293, 3.817, -5.409], [-6.384, 3.827, -5.397], [1.28, 3.849, -5.387], [-3.828, 3.826, -5.374], [-3.826, 1.274, -5.382], [-3.826, 6.397, -5.375], [-1.277, 2.544, -4.534], [1.272, 5.128, -4.52], [-1.27, 5.1, -4.515], [1.279, 2.551, -4.511], [-3.826, 5.111, -4.499], [-6.386, 2.556, -4.501], [-3.82, 2.547, -4.498], [2.559, 5.116, -3.603], [0.002, 2.555, -3.611], [-5.104, 2.558, -3.595], [-5.105, 5.111, -3.598], [0.002, 5.109, -3.601], [-2.552, 2.549, -3.6], [-2.546, 5.11, -3.592], [0.0, 1.278, -2.71], [0.0, 3.832, -2.71], [-5.11, 3.832, -2.71], [-5.11, 6.387, -2.71], [-2.555, 1.278, -2.71], [-2.555, 3.832, -2.71], [-2.555, 6.387, -2.71], [-3.832, 6.387, -1.807], [-6.387, 3.832, -1.807], [-1.278, 6.387, -1.807], [-3.832, 3.832, -1.807], [1.278, 3.832, -1.807], [-1.278, 1.278, -1.807], [-1.278, 3.832, -1.807], [-6.387, 2.555, -0.903], [-6.387, 5.11, -0.903], [-3.832, 2.555, -0.903], [-3.832, 5.11, -0.903], [1.278, 5.11, -0.903], [-1.278, 2.555, -0.903], [-1.278, 5.11, -0.903], [-2.555, 5.11, 0.0], [-5.11, 2.555, 0.0], [0.0, 5.11, 0.0], [-2.555, 2.555, 0.0], [-5.11, 5.11, 0.0], [0.0, 0.0, 0.0], [0.0, 2.555, 0.0], [-2.555, 6.387, 0.903], [-5.11, 3.832, 0.903], [-2.555, 1.278, 0.903], [-2.555, 3.832, 0.903], [-5.11, 6.387, 0.903], [0.0, 1.278, 0.903], [0.0, 3.832, 0.903], [-1.278, 3.832, 1.807], [-1.278, 6.387, 1.807], [1.278, 3.832, 1.807], [-1.278, 1.278, 1.807], [-3.832, 3.832, 1.807], [-3.832, 6.387, 1.807], [-6.387, 3.832, 1.807], [-1.278, 5.11, 2.71], [-3.832, 2.555, 2.71], [1.278, 5.11, 2.71], [-1.278, 2.555, 2.71], [-3.832, 5.11, 2.71], [-6.387, 2.555, 2.71], [-6.387, 5.11, 2.71], [0.004, 2.556, 3.598], [0.007, 5.114, 3.603], [-5.11, 5.111, 3.605], [-0.0, -0.004, 3.604], [-2.555, 2.557, 3.598], [-2.56, 5.117, 3.598], [-5.112, 2.56, 3.603], [-2.547, 1.286, 4.507], [0.014, 3.824, 4.504], [-2.557, 6.395, 4.512], [-2.546, 3.841, 4.509], [0.006, 1.275, 4.512], [-5.114, 3.834, 4.523], [-5.114, 6.384, 4.521], [-1.254, 3.839, 5.382], [-3.818, 1.295, 5.392], [-1.275, 1.29, 5.387], [-3.828, 3.827, 5.401], [-6.393, 3.825, 5.411], [-3.839, 6.388, 5.407], [1.273, 3.824, 5.409], [-1.229, 5.129, 6.272], [-1.256, 2.558, 6.296], [-3.827, 2.56, 6.314], [-3.803, 5.125, 6.306], [1.256, 5.08, 6.326], [-6.422, 2.54, 6.34], [1.276, 2.564, 6.359], [-0.048, 0.08, 7.172], [-2.529, 2.596, 7.176], [-5.074, 4.99, 7.173], [-2.457, 5.124, 7.176], [-0.018, 5.138, 7.208], [-5.116, 2.528, 7.251], [-0.044, 2.544, 7.273], [-2.369, 3.833, 8.059], [-2.503, 6.362, 8.082], [-5.101, 3.858, 8.116], [-0.21, 1.159, 8.139], [-0.5, 4.03, 9.06], [-2.176, 1.33, 9.192], [-3.354, 5.01, 9.448], [-6.544, 4.651, 9.457], [-5.298, 7.043, 9.526], [-4.668, 2.556, 9.762], [-1.846, 5.481, 11.575], [-0.383, 1.647, 11.577], [0.591, 4.412, 11.581], [-2.815, 2.813, 11.619], [-4.96, 4.863, 11.656], [-6.269, 2.281, 11.612], [-3.269, 5.051, 13.737], [-2.41, 0.996, 13.755], [-6.639, 4.69, 13.76], [-4.734, 2.611, 13.749], [-1.126, 3.563, 13.744], [-5.179, 7.108, 13.76], [-2.853, 2.807, 15.832], [0.585, 4.288, 15.869], [-6.21, 2.347, 15.884], [-1.861, 5.537, 15.887], [-0.442, 1.586, 15.876], [-4.947, 4.876, 15.882], [-2.442, 0.894, 17.964], [-6.682, 4.729, 18.007], [-3.332, 5.142, 18.006], [-1.38, 3.481, 18.037], [-5.093, 7.169, 18.013], [-4.608, 2.666, 18.034]]}, "structure_relaxed_in_r2scan": {"lattice_angstrom": [[2.555, 5.11, 0.0], [-7.665, 2.555, 0.0], [4.145, 1.228, 31.7]], "species": ["Ta", "Ru", "Ta", "Ru", "Ta", "Ru", "Ta", "Ta", "Ru", "Ta", "Ru", "Ru", "N", "N", "N", "N", "B", "B", "B", "B", "B", "B", "B", "N", "N", "N", "N", "N", "N", "N", "B", "B", "B", "B", "B", "B", "B", "N", "N", "N", "N", "N", "N", "N", "B", "B", "B", "B", "B", "B", "B", "N", "N", "N", "N", "N", "N", "N", "B", "B", "B", "B", "B", "B", "B", "N", "N", "N", "N", "N", "N", "N", "B", "B", "B", "B", "B", "B", "B", "N", "N", "N", "N", "N", "N", "N", "B", "B", "B", "B", "B", "B", "B", "N", "N", "N", "N", "N", "N", "N", "B", "B", "B", "B", "B", "B", "B", "N", "N", "N", "N", "N", "N", "N", "B", "B", "B", "B", "B", "B", "B", "N", "N", "N", "N", "N", "N", "N", "B", "B", "B", "B", "B", "B", "B", "N", "N", "N", "N", "Ru", "Ta", "Ta", "Ta", "Ru", "Ru", "Ru", "Ru", "Ta", "Ta", "Ru", "Ta", "Ta", "Ta", "Ta", "Ru", "Ru", "Ru", "Ta", "Ta", "Ta", "Ru", "Ru", "Ru", "Ta", "Ta", "Ta", "Ru", "Ru", "Ru"], "cartesian_positions_angstrom": [[-3.452, 2.887, -11.762], [-1.38, 1.1, -11.552], [-0.127, 3.693, -11.531], [-2.126, 5.373, -11.436], [-4.544, 6.659, -11.514], [-6.051, 4.221, -11.503], [-3.096, 1.118, -9.458], [-4.184, 4.192, -9.575], [-1.44, 3.34, -9.285], [0.22, 1.409, -9.364], [1.346, 4.247, -9.28], [-3.426, 7.018, -9.175], [-4.048, 2.573, -8.168], [-6.313, 5.147, -8.048], [-1.316, 5.009, -8.017], [-3.78, 5.293, -7.987], [-5.09, 7.607, -7.288], [-2.626, 2.579, -7.298], [-0.065, 5.037, -7.227], [0.092, 2.595, -7.221], [-2.547, 5.13, -7.182], [-5.07, 5.155, -7.189], [-5.053, 2.551, -7.104], [-0.02, 1.263, -6.392], [-2.546, 1.273, -6.388], [0.009, 3.816, -6.309], [-2.576, 3.809, -6.324], [-5.104, 6.42, -6.298], [-5.119, 3.839, -6.291], [-2.535, 6.404, -6.247], [-1.286, 1.276, -5.464], [-1.288, 3.816, -5.425], [-6.395, 3.84, -5.426], [1.284, 3.846, -5.407], [-3.828, 3.827, -5.403], [-3.816, 1.278, -5.398], [-3.826, 6.408, -5.389], [-1.277, 2.547, -4.53], [1.269, 5.122, -4.521], [-1.279, 5.101, -4.518], [1.275, 2.558, -4.517], [-3.833, 5.112, -4.508], [-6.393, 2.575, -4.505], [-3.822, 2.556, -4.502], [2.551, 5.117, -3.613], [-0.002, 2.553, -3.62], [-5.109, 2.556, -3.606], [-5.109, 5.108, -3.61], [-0.005, 5.11, -3.616], [-2.551, 2.551, -3.612], [-2.556, 5.11, -3.609], [0.0, 1.278, -2.71], [0.0, 3.832, -2.71], [-5.11, 3.832, -2.71], [-5.11, 6.387, -2.71], [-2.555, 1.278, -2.71], [-2.555, 3.832, -2.71], [-2.555, 6.387, -2.71], [-3.832, 6.387, -1.807], [-6.387, 3.832, -1.807], [-1.278, 6.387, -1.807], [-3.832, 3.832, -1.807], [1.278, 3.832, -1.807], [-1.278, 1.278, -1.807], [-1.278, 3.832, -1.807], [-6.387, 2.555, -0.903], [-6.387, 5.11, -0.903], [-3.832, 2.555, -0.903], [-3.832, 5.11, -0.903], [1.278, 5.11, -0.903], [-1.278, 2.555, -0.903], [-1.278, 5.11, -0.903], [-2.555, 5.11, 0.0], [-5.11, 2.555, 0.0], [0.0, 5.11, 0.0], [-2.555, 2.555, 0.0], [-5.11, 5.11, 0.0], [0.0, 0.0, 0.0], [0.0, 2.555, 0.0], [-2.555, 6.387, 0.903], [-5.11, 3.832, 0.903], [-2.555, 1.278, 0.903], [-2.555, 3.832, 0.903], [-5.11, 6.387, 0.903], [0.0, 1.278, 0.903], [0.0, 3.832, 0.903], [-1.278, 3.832, 1.807], [-1.278, 6.387, 1.807], [1.278, 3.832, 1.807], [-1.278, 1.278, 1.807], [-3.832, 3.832, 1.807], [-3.832, 6.387, 1.807], [-6.387, 3.832, 1.807], [-1.278, 5.11, 2.71], [-3.832, 2.555, 2.71], [1.278, 5.11, 2.71], [-1.278, 2.555, 2.71], [-3.832, 5.11, 2.71], [-6.387, 2.555, 2.71], [-6.387, 5.11, 2.71], [0.004, 2.551, 3.606], [0.003, 5.106, 3.604], [-5.112, 5.11, 3.619], [0.001, -0.005, 3.618], [-2.555, 2.56, 3.605], [-2.558, 5.114, 3.613], [-5.114, 2.562, 3.617], [-2.555, 1.281, 4.494], [0.008, 3.821, 4.502], [-2.565, 6.398, 4.512], [-2.556, 3.837, 4.51], [0.002, 1.273, 4.52], [-5.118, 3.839, 4.53], [-5.112, 6.38, 4.529], [-1.261, 3.833, 5.388], [-3.832, 1.296, 5.396], [-1.281, 1.278, 5.395], [-3.834, 3.834, 5.421], [-6.394, 3.828, 5.442], [-3.837, 6.384, 5.439], [1.264, 3.819, 5.428], [-1.241, 5.121, 6.265], [-1.262, 2.546, 6.289], [-3.833, 2.564, 6.307], [-3.822, 5.118, 6.338], [1.254, 5.084, 6.316], [-6.411, 2.545, 6.354], [1.267, 2.554, 6.375], [-0.054, 0.044, 7.181], [-2.54, 2.574, 7.149], [-5.092, 5.048, 7.245], [-2.458, 5.109, 7.188], [-0.018, 5.184, 7.185], [-5.106, 2.532, 7.266], [-0.052, 2.555, 7.27], [-2.383, 3.786, 8.065], [-2.452, 6.351, 8.103], [-5.123, 3.844, 8.133], [-0.255, 1.125, 8.171], [-0.514, 4.01, 9.05], [-2.253, 1.274, 9.203], [-3.365, 4.976, 9.455], [-6.588, 4.605, 9.482], [-5.313, 7.034, 9.53], [-4.693, 2.54, 9.788], [-1.883, 5.445, 11.568], [-0.495, 1.552, 11.616], [0.519, 4.312, 11.594], [-2.874, 2.806, 11.647], [-4.985, 4.833, 11.641], [-6.321, 2.258, 11.634], [-3.316, 5.1, 13.768], [-2.456, 0.909, 13.784], [-6.669, 4.607, 13.768], [-4.676, 2.604, 13.748], [-1.2, 3.503, 13.747], [-5.247, 7.039, 13.772], [-2.841, 2.773, 15.858], [0.57, 4.212, 15.908], [-6.224, 2.305, 15.884], [-1.85, 5.512, 15.893], [-0.496, 1.512, 15.893], [-4.967, 4.824, 15.89], [-2.485, 0.815, 18.0], [-6.709, 4.646, 18.015], [-3.356, 5.106, 17.991], [-1.367, 3.436, 18.069], [-5.123, 7.095, 18.011], [-4.626, 2.622, 18.032]]}}], "notes_on_the_results": {"notes": ["the relaxation of cell 1 stopped before it had settled, so those values aren't a fully relaxed interface's", "the search could add or remove atoms at the chemical potentials given, as if from a reservoir, and the interface energy includes what that gained; had the two crystals been their only source, with pure elements left over, the same cells would give 3.69 J/m², or less if those elements reacted in turn", "the learned potential has this contact's own cell up to 4% from r²SCAN's, so its choice of cells, and the strain energy that the interface energy rests on, are less sure"]}, "run_times": ["structure search with the learned potential PET-MAD, 6 runs (121 to 201 atoms): 920 to 1,369 s each on 16 vCPUs (AMD EPYC).", "r²SCAN relaxation in our DFT code, 3 runs (169 to 201 atoms): 347 to 1,072 s each on 16 vCPUs (AMD EPYC, Intel Xeon).", "r²SCAN single point in our DFT code (192 atoms): 1,286 s on 16 vCPUs (Intel Xeon).", "r²SCAN single point in our DFT code, 2 runs (169 to 201 atoms): 178 to 310 s each on 16 vCPUs (Intel Xeon)."]}